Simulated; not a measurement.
{"formula": "La3Te4Br", "space_group": "Pnma", "property": "refractive index and optical absorption", "method": {"name": "r²SCAN with spin–orbit coupling, by independent particles, with the shift that would give HSE06's gap without the coupling, and without excitons, local fields or phonons", "program": "dft"}, "notes": ["Optical spectrum by independent particles, in the DFT code with r²SCAN and spin–orbit coupling, on the structure that r²SCAN+rVV10 relaxed, without excitons, local fields or phonons. Each transition is smeared by 0.1 eV, which limits how well an onset is placed.", "The remaining notes are on the crystal's structure and ground state.", "The ground state's band edges weren't searched for again with spin–orbit coupling, so its gap with that may be too wide. The ground state's two gaps alone don't show whether spin–orbit coupling has inverted the bands.", "With spin–orbit coupling a gap in r²SCAN+rVV10 is usually too narrow, unless the bands are inverted, so it needn't be nearer the real one than the gap without."], "caution": "Some of these results are doubtful; see the notes after them.", "values": {"refractive_index_at_589_nm": null, "onset_of_direct_absorption_at_1_per_μm_eV": null}, "structure": {"cell": {"a": 16.434, "b": 4.393, "c": 14.335}, "sites": [["La", "4c", 0.1194, 0.25, 0.2506], ["La", "4c", 0.1323, 0.25, 0.5745], ["La", "4c", 0.3742, 0.25, 0.4104], ["Te", "4c", 0.2172, 0.25, 0.0485], ["Te", "4c", 0.2322, 0.25, 0.7777], ["Te", "4c", 0.4275, 0.25, 0.919], ["Te", "4c", 0.476, 0.25, 0.6131], ["Br", "4c", 0.4323, 0.25, 0.203]], "relaxed_in": "r²SCAN+rVV10", "starting_structure": "a calculated one from the Materials Project"}, "ground_state": {"method": "r²SCAN+rVV10", "program": "dft", "energy_above_hull_meV_per_atom": 0, "magnetic_order": "none"}, "notes_on_the_results": {"notes": ["Since the unshifted direct gap with the coupling is so narrow, none of the figures in these notes is given as a value.", "Every transition is moved up by 0.21 eV, which without the coupling would make the least direct gap 0.48 eV, as in HSE06. The coupling narrows r²SCAN's least direct gap by 0.16 eV, to 0.11 eV, which the shift makes 0.32 eV. It narrows r²SCAN's band gap by 0.16 eV, and the same change turns the 0.48 eV in HSE06 into 0.32 eV.", "Averaged over polarisations, absorption reaches 1 per μm (10⁴ cm⁻¹) at 1.04 eV, which is 0.71 eV above the band gap of 0.32 eV, and 10 per μm at 2.32 eV. At 589 nm (2.10 eV) it is 6.0 per μm. Direct absorption that is under 1 per μm, but can still matter in a thick piece, begins at the least direct gap of 0.32 eV.", "Some polarisation reaches 1 per μm at 0.93 eV, and at 1.28 eV all of them do, a spread of 0.35 eV. By axis, it is first reached at 1.06 eV along a, 0.93 eV along b and 1.28 eV along c.", "Up to 7 eV, the mean ε₂, smoothed by 0.1 eV, has a peak of 12 at 4.8 eV.", "With the ions held, the mean permittivity is 9.27 in the static limit, for a long-wave index of 3.04 and a birefringence of 0.065. At 589 nm the mean refractive index is 3.43 (3.44 along a, 3.40 along b and 3.45 along c), with a birefringence of 0.050. That photon's energy lies above the direct gap, so the index there is the real part of a complex one, and can change fast with the wavelength. The mean index rises by 0.2301 from 656 to 486 nm, for an Abbe number of 10.6, which doesn't count, since the crystal absorbs at or near those wavelengths.", "Sunlight (AM1.5G) offers 68.6 mA/cm² above the band gap of 0.32 eV, of which a film 500 nm thick on a mirror, with no reflection at its front, absorbs 50.3. With only the radiative loss of a perfect absorber with that gap, the film's efficiency would be 4.2%.", "Without the coupling, by the same functional and shift, absorption would reach 1 per μm at 1.26 eV, which is 0.78 eV above its band gap of 0.48 eV; the spread between polarisations would be 0.22 eV; at 589 nm the absorption would be 5.9 per μm and the index 3.37; the film's efficiency would be 8.4%.", "The shift exceeds the unshifted direct gap with the coupling, so the strength of the absorption near the edge is uncertain. With the coupling the unshifted direct gap is under 0.15 eV. In this sum one k-point at so narrow a gap stands for its whole cell of the mesh, or is missed, so the absorption near the edge and the permittivity can be out several times over. r²SCAN misplaces the f levels of La, so the transitions from or to them are unreliable.", "The remaining notes are on the crystal's structure and ground state.", "In r²SCAN+rVV10, a gap as narrow as this crystal's is often half the real one, or less."], "on_the_method": {"known_error": "Our tests don't cover a spectrum that fails its checks."}}, "run_times": {"this_property": ["r²SCAN single point (32 atoms, 12 k-points): 21 s on 4 vCPUs (AMD EPYC).", "r²SCAN single point (32 atoms, 40 k-points): 17 s on 16 vCPUs (AMD EPYC).", "r²SCAN single point with band energies, 2 runs (32 atoms, 24 k-points): 18 s (bands at 4 k-points) and 48 s (bands at 62 k-points) on 16 vCPUs (AMD EPYC).", "HSE06 single point with band energies, 2 runs (32 atoms, 6 k-points): 74 s (bands at 4 k-points) and 91 s (bands at 3 k-points) on 32 vCPUs (Intel Xeon).", "r²SCAN+SOC single point with band energies (32 atoms, 20 k-points, with a search for the band edges over many further k-points): 74 s on 16 vCPUs (AMD EPYC).", "r²SCAN+SOC ground state and band symmetries (32 atoms, 24 k-points): 33 min on 16 vCPUs (AMD EPYC).", "r²SCAN+SOC single point with independent-particle optics (32 atoms, 24 k-points, 192-point k-mesh for the optics, 1,060 bands): 23 min on 16 vCPUs (AMD EPYC).", "r²SCAN single point with independent-particle optics, 2 runs (32 atoms, 530 bands): 2.4 min (24 k-points, 192-point k-mesh for the optics) and 2.7 min (40 k-points, 20-point k-mesh for the optics, k·p interpolation between the k-points) on 16 vCPUs (AMD EPYC).", "Together these used 18 vCPU-hours."]}}